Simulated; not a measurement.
{"formula": "LaI3", "space_group": "Cmcm", "property": "one free layer's structure and bands, and the energy to peel it off the crystal", "method": {"name": "r²SCAN+rVV10, with HSE06 for the gap that is marked so", "program": "dft", "known_error": "In our tests its exfoliation energies lay within the wide scatter of measurements for three crystals and 35% under the one measurement for a fourth, the gaps of 11 monolayers were on average a fifth narrower than tunnelling spectra give on a substrate (which itself narrows them), and the ionisation energies of three dichalcogenides were within 0.15 eV of the usual values on a substrate, so that with the narrow gaps their affinities came out 0.4 to 0.6 eV too large, while wide-gap BN's ionisation energy was 1.5 eV too small. Those tests were all without HSE06."}, "notes": ["The layer's other figures leave out spin–orbit coupling.", "The shortest contact between the crystal's layers is I–I.", "The layer was relaxed with about 14 Å of vacuum between its images, keeping its symmetry, and wasn't tested for distortions or unstable vibrations. Its cell is converged to about 0.3% by its stress, with any steps made between relaxations in fixed cells.", "The space group and the ground state are the bulk crystal's, as are the sizes of the errors in the later notes, though their warnings about the method hold for the layer too.", "The remaining notes are on the crystal's structure and ground state.", "The gap of a halide in r²SCAN+rVV10 is typically 25 to 35% too narrow, by our tests.", "With spin–orbit coupling a gap in r²SCAN+rVV10 is usually too narrow, so it needn't be nearer the real one than the gap without."], "caution": "Some of these results are doubtful; see the notes after them.", "structure": {"free_layer": {"layer_group_in_its_standard_setting": "pmmn", "cell": {"a": 4.404, "b": 10.091, "gamma": 90.0}, "columns": ["element", "x", "y", "height_Å"], "atoms": [["La", 0.75, 0.25, -0.138], ["La", 0.25, 0.75, 0.138], ["I", 0.25, 0.25, -2.434], ["I", 0.75, 0.5658, -1.487], ["I", 0.75, 0.9342, -1.487], ["I", 0.25, 0.0658, 1.487], ["I", 0.25, 0.4342, 1.487], ["I", 0.75, 0.75, 2.434]], "relaxed_in": "r²SCAN+rVV10"}, "bulk_crystal": {"cell": {"a": 4.43, "b": 14.004, "c": 10.072}, "sites": [["La", "4c", 0, 0.243, 0.25], ["I", "4c", 0, 0.5789, 0.25], ["I", "8f", 0, 0.144, 0.5645]], "relaxed_in": "r²SCAN+rVV10", "starting_structure": "a calculated one from the Materials Project"}}, "values": {"exfoliation_energy_meV_per_Å2": 14.4, "exfoliation_energy_meV_per_atom": 80, "layer_band_gap_eV": 2.52, "layer_gap_is_direct": true, "layer_valence_top_at": "Γ", "layer_conduction_bottom_at": "Γ", "layer_band_gap_hse06_eV": 3.05, "layer_band_gap_with_spin_orbit_eV": 2.34, "layer_ionisation_energy_eV": 6.3, "layer_electron_affinity_eV": 3.78, "layer_magnetic_order": "none", "layer_thickness_between_outermost_nuclei_Å": 4.87, "layer_strain_when_freed_percent": {"least": -0.6, "greatest": 0.2}, "layer_spacing_in_the_crystal_Å": 7.0, "shortest_contact_between_layers_Å": 4.24}, "ground_state": {"method": "r²SCAN+rVV10", "program": "dft", "energy_above_hull_meV_per_atom": 0, "magnetic_order": "none"}, "notes_on_the_results": {"notes": ["Where the edges lie is less sure than the gap, since other valleys may come close.", "In HSE06, by the DFT code, at the same positions and without spin–orbit coupling, the layer's gap is 3.05 eV, direct or nearly so. The crystal's gap in HSE06 is 2.65 eV.", "In the DFT code's r²SCAN+rVV10, the layer's gap is 2.34 eV with spin–orbit coupling and 2.52 eV without."]}, "run_times": {"this_property": ["r²SCAN+rVV10 single point, 13 runs (8 atoms): from 13 s to 21 s (both of those: 60 k-points) on 4 vCPUs (AMD EPYC), summing to 3.3 min.", "r²SCAN+rVV10 relaxation in a fixed cell, 4 runs (8 atoms, 15 k-points, cell with vacuum): from 18 s to 23 s (both of those: 5 steps) on 4 vCPUs (AMD EPYC), summing to 81 s.", "r²SCAN+rVV10 single point with band energies, 2 runs (8 atoms, bands at 36 k-points, cell with vacuum): 11 s (12 k-points) and 15 s (15 k-points) on 16 vCPUs (AMD EPYC).", "r²SCAN+rVV10 single point with band energies, 2 runs (8 atoms, bands at 10 k-points, cell with vacuum): 18 s (12 k-points) and 19 s (15 k-points) on 4 vCPUs (AMD EPYC).", "HSE06 single point with band energies (8 atoms, 10 k-points, bands at 1 k-point, cell with vacuum): 25 s on 32 vCPUs (AMD EPYC).", "HSE06 single point with band energies (8 atoms, 45 k-points, bands at 1 k-point): 27 s on 16 vCPUs (AMD EPYC).", "r²SCAN+rVV10+SOC single point with band energies, 2 runs (8 atoms, 8 k-points, cell with vacuum): 27 s (with a search for the band edges over many further k-points) and 32 s (bands at 13 k-points) on 16 vCPUs (AMD EPYC).", "Together these used 64 vCPU-minutes."]}}